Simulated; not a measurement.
{"formula": "Bi12TiO20", "space_group": "I23", "property": "refractive index and optical absorption", "method": {"name": "r²SCAN with spin–orbit coupling, by independent particles, with the shift that would give HSE06's gap without the coupling, and without excitons, local fields or phonons", "program": "dft", "known_error": "In our tests it missed 15 measured gaps of compounds of Tl, Pb or Bi by 0.4 eV on average, mostly too low, and eight refractive indices were 4% too high."}, "notes": ["Each transition is smeared by 0.1 eV, which limits how well an onset is placed.", "The onsets share the error of HSE06's gap. In our tests on 25 oxides of early transition metals to which it gave 2 to 4 eV, HSE06 missed the measured gap, mostly an edge of absorption, by 0.4 eV on average, and was usually too wide.", "The remaining notes are on the crystal's structure and ground state.", "With spin–orbit coupling a gap in r²SCAN is usually too narrow, so it needn't be nearer the real one than the gap without."], "caution": "The crystal's structure or ground state is in some doubt; see the notes after the results.", "structure": {"cell": {"a": 10.217}, "sites": [["Bi", "24f", 0.0159, 0.1769, 0.3189], ["Ti", "2a", 0, 0, 0], ["O", "8c", 0.1932, 0.1932, 0.1932], ["O", "8c", 0.3967, 0.3967, 0.3967], ["O", "24f", 0.0125, 0.3667, 0.7478]], "relaxed_in": "r²SCAN", "starting_structure": "a calculated one from the Materials Project"}, "values": {"refractive_index_at_long_wavelengths": 2.38, "electronic_permittivity": 5.68, "refractive_index_at_589_nm": 2.5, "abbe_number": 15, "onset_of_direct_absorption_at_1_per_μm_eV": 3.52, "onset_above_band_gap_eV": 0.28, "onset_of_direct_absorption_at_10_per_μm_eV": 3.72, "direct_absorption_at_589_nm_per_μm": 0, "efficiency_of_an_ideal_solar_cell_0.5_μm_thick_by_direct_absorption_percent": 1.1}, "measured": ["The measured band gap is about 3.1 eV, at room temperature, by optical transmission, on a single crystal, taken here to be of the form with space group I23 (Matusevich, thesis, 2011).", "The measured refractive index is 2.563, for light of 633 nm (quoted by Matusevich, thesis, 2011).", "A measured gap includes the effects of vibrations and of spin–orbit coupling, which usually narrow it, and an optical one is lower again by the exciton's binding. Where the gap is indirect, a value that isn't said to be direct or indirect may be the lowest direct gap.", "An index that is measured with visible or near-infrared light lies above its long-wavelength limit, and the more so the nearer the light is to the gap.", "Measured: refractive index 2.65 (sillenite, single crystal, at 514 nm, 298 K).", "Measured: refractive index 2.56."], "ground_state": {"method": "r²SCAN", "program": "dft", "energy_above_hull_meV_per_atom": 0, "magnetic_order": "none"}, "notes_on_the_results": {"notes": ["Every transition is moved up by 0.68 eV, which without the coupling would make the least direct gap 3.94 eV, as in HSE06. The coupling narrows r²SCAN's least direct gap by 0.43 eV, to 2.84 eV, which the shift makes 3.52 eV. It narrows r²SCAN's band gap by 0.29 eV, and the same change turns the 3.53 eV in HSE06 into 3.24 eV.", "Up to 11 eV, the mean ε₂, smoothed, has a peak of 8.2 at 5.8 eV.", "Without the coupling, by the same functional and shift, absorption would reach 1 per μm at 3.94 eV, which is 0.41 eV above its band gap of 3.53 eV; the index at 589 nm would be 2.43; the Abbe number would be 18.7; a film's efficiency would be 0.0%.", "The remaining notes are on the crystal's structure and ground state.", "The ground state's band edges weren't searched for again with spin–orbit coupling, so its gap with that may be too wide.", "Without spin–orbit coupling, a wide gap in r²SCAN of an oxide of Bi is typically within about 10% of the measured edge of absorption."]}, "run_times": {"this_property": ["r²SCAN single point (33 atoms, 5×5×5 k-mesh): 13 s on 16 vCPUs (AMD EPYC).", "HSE06 single point with band energies (33 atoms, 3×3×3 k-mesh, bands at 2 k-points): 1.7 min on 16 vCPUs (AMD EPYC).", "r²SCAN+SOC single point with band energies (33 atoms, 3×3×3 k-mesh, with a search for the band edges over many further k-points): 11 min on 16 vCPUs (AMD EPYC).", "r²SCAN+SOC single point with independent-particle optics (33 atoms, 3×3×3 k-mesh, 12×12×12 k-mesh for the optics, 228 empty bands): 53 min on 32 vCPUs (AMD EPYC).", "r²SCAN single point with independent-particle optics (33 atoms, 3×3×3 k-mesh, 12×12×12 k-mesh for the optics, 114 empty bands): 7.6 min on 16 vCPUs (AMD EPYC).", "r²SCAN single point with independent-particle optics (33 atoms, 32 k-points, 114 empty bands): 6.5 min on 4 vCPUs (AMD EPYC).", "Together these used 34 vCPU-hours."]}}